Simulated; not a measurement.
{"formula": "HfNiPd", "space_group": "Amm2", "property": "optical response and colour of a metal", "method": {"name": "r²SCAN", "program": "dft", "known_error": "In our tests on 21 metals, its reflectance near 633 nm missed the measured one by 4 percentage points in the median, but by 19 to 28 in copper, TiN and AuAl₂, and in an earlier test by 38 in VN."}, "notes": ["The spectrum is that of independent particles, without local fields or spin–orbit coupling. The free electrons' damping isn't calculated, but taken as 0.1 eV. The transitions between bands are smeared by 0.1 eV, and their lifetimes, which would smooth peaks and dips, are left out.", "A reflectance is a flat surface's at normal incidence, and the colour is that of its mirror reflection in daylight. They and ε are means over polarisations. The film is free-standing and has that mean ε, and the sunlight is AM1.5G. The sphere is far smaller than the wavelength, and a value for a range is a mean over photon energy.", "The lowest plasmon is taken as the first energy at which ε₁ rises through zero with an ε₂ under 2, or under 5 if that zero is sharp. The strongest peak of energy loss can lie far higher. Over 8 eV ε₁ often grazes zero, so the plasmon can be many eV wide, and another zero could have counted. Its energy hasn't been tested against measurement."], "values": {"unscreened_plasma_energy_of_free_electrons_eV": 3.64, "least_unscreened_plasma_energy_over_polarisations_eV": 2.1, "polarisation_of_plasmon_and_onset": "along b", "lowest_plasmon_eV": 11.84, "interband_onset_eV": null, "reflectance_percent": {"450 nm": 46, "550 nm": 49, "633 nm": 52, "650 nm": 52}, "permittivity_at_633_nm": {"ε1": 4.0, "ε2": 21}, "interband_ε2": {"0.5 eV": 43, "0.75 eV": 29, "1 eV": 22, "1.25 eV": 21, "1.5 eV": 25, "2 eV": 20, "3 eV": 15, "5 eV": 12}, "colour_CIELAB": {"L*": 76, "a*": 1, "b*": 3, "C*": 3}, "sunlight_absorbed_by_an_opaque_piece_percent": 47, "daylight_through_a_10_nm_film_percent": 24, "width_of_hyperbolic_range_eV": 0.0, "absorption_of_a_small_sphere_in_water_um2_per_um3": {"400 to 700 nm": 13, "700 to 1350 nm": 5.0}, "mean_interband_ε2_from_800_to_2500_nm": 26}, "structure": {"cell": {"a": 4.077, "b": 3.559, "c": 12.664}, "sites": [["Hf", "2a", 0, 0, 0], ["Hf", "2b", 0.5, 0, 0.2011], ["Ni", "2a", 0, 0, 0.3479], ["Ni", "2b", 0.5, 0, 0.5313], ["Pd", "2a", 0, 0, 0.6787], ["Pd", "2b", 0.5, 0, 0.8601]], "relaxed_in": "r²SCAN", "starting_structure": "a calculated one from the Alexandria database"}, "ground_state": {"method": "r²SCAN", "program": "dft", "energy_above_hull_meV_per_atom": 96, "magnetic_order": "none"}, "notes_on_the_results": {"notes": ["The free electrons' plasma energy is 3.64 eV (4.0 along a, 4.4 along b and 2.1 along c). The plasmon is given for light polarised along b, where the crystal conducts best. That polarisation's ε₁ first rises through zero at 1.21 eV, but with an ε₂ of 19 that is too damped to count as a plasmon. The lowest zero that is sharp, or has little loss, is the plasmon at 11.84 eV.", "Up to 8 eV, the mean ε₂ of the transitions between bands has a local peak of 26 at 1.6 eV. For light polarised along b, the ε₂ of the transitions between bands is already over 1 at 0.3 eV, the lowest energy that is looked at, so no onset is given. A clear window, in which it stays under 1 just above the plasmon, is looked for only where the plasmon lies under 5 eV.", "At 633 nm, depending on the polarisation, it reflects 53% along a, 52% along b and 50% along c, a contrast of 4 points by the unrounded values.", "The absorption of a small sphere of it in water has no strong, clear peak between 0.5 and 5 eV, but rises to 44 μm² per μm³ by 5 eV. The sphere's plasmon needs ε₁ near −3.5 and a small ε₂.", "From 3.47 eV to 4.60 eV, ε₁ is negative for one polarisation and positive for another, and that is the widest of several such stretches. But to count as hyperbolic it has to be larger in size than ε₂ in both, and no such range is 0.05 eV wide. Within that stretch it comes nearest at 3.84 eV, where ε is −3.3 + 14i along a, 4.5 + 12i along b and 4.2 + 17i along c."]}, "run_times": {"this_property": ["r²SCAN single point with independent-particle optics (6 atoms, 672 k-points, 336-point k-mesh for the optics, 123 bands, k·p interpolation between the k-points): 2.1 min on 4 vCPUs (Intel Xeon)."]}}